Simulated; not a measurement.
{"conductor": "Rh (fcc)", "space_group": "Fm-3m (225)", "shape": "a free-standing wire along [100]", "atoms_in_the_bare_cut's_repeat": "Rh15", "nominal_diameter_nm_at_r²SCAN's_lattice": 0.83, "series": ["The wires of Rh (fcc) along [100]", "Conductors' bare wires of about 0.8 nm in diameter"], "about": "The ballistic conductance counts the channels that are open along the current, with the atoms at rest. It's the most that this perfect periodic structure could pass, with ideal contacts, and isn't a resistivity: a real line conducts far less once it's longer than a mean free path, and roughness can scatter its surface's states most.", "method": "Plane-wave PAW DFT in VASP, in r²SCAN, PBEsol and RPBE, at 450 eV, with the datasets Rh_pv, about 11 Å of vacuum and no dipole correction. The structure is r²SCAN's, and in PBEsol and RPBE it's scaled evenly to that method's own bulk volume, without being relaxed again. The self-consistent run, which gives the work function, has a Gaussian smearing of 0.06 eV, and k-points that span 60 Å or more. In its fixed potential we took the bands and their slopes at 51 k-points in r²SCAN, on a mesh that is 3 times as fine near the Fermi level. Our own script then continued each level linearly across its cell of that mesh, found the chemical potential at 300 K, and averaged the number of open channels over the electrons' energies. The bulk's values are calculated likewise, along the same direction. The nominal diameter and cross-section are those of a cylinder that holds the conductor's atoms at the bulk's mean volume for an atom. The excess energy is at 0 K, over as much of the bulk crystal as its atoms make. 1 fΩ m² is 10⁻¹⁵ Ω m², and one quantum is 77.5 µS.", "structure_found_by": "Of the round cuts of about this diameter through the crystal, we took the one that breaks the fewest bonds for its girth, by a count of bonds and not by DFT. It keeps r²SCAN's bulk lattice along its axis, in the shortest repeat. PBEsol relaxed all its atoms, both as cut and from a shaken start with no symmetry. The shaken one ended no lower, to within 6 meV, so r²SCAN then relaxed the other. Longer repeats and other packings weren't searched, so it needn't be the lowest form, and a real wire might reconstruct or break up. r²SCAN's relaxation has 0.1 eV of smearing, and k-points that span 40 Å or more. With those it also tried a start with parallel moments and one with mixed signs. The cell is 0.535 eV lower with moments, so it was relaxed again with them, and the other methods start from those. Each method's final run also started from larger moments, whose state is taken, with no further relaxation, if it's over 3 meV lower. r²SCAN was also searched again with its final run's settings, from parallel and mixed moments, and the lowest settled state is taken if it's over 3 meV lower, in that method alone and with no further relaxation. Another magnetic order may be lower still.", "tests": "Our sums gave free electrons' exact conductance within 1% in one, two and three dimensions, but they can miscount at a node or a small gap, usually upwards, unless the mesh there is very fine. Several metals' bulk conductances are within about 1% of those that a second code, our DFT code, gave by another method, and CoSi's and CuAl2's within 3%. A finer mesh moved most tested bulks' by at most about 1%. In six wires, of Cu, Ru, Mo, NiAl, CoSi and NbAs, a cutoff of 600 eV, 5 Å more vacuum or denser k-points in the self-consistent run moved r²SCAN's conductance by at most 1.3%, its excess energy by 0.2% and its work function by 0.09 eV (2%). Two other settings matter more. ", "lab_check": "The conductance hasn't been checked against measurements. The work functions missed our check, on 24 clean faces of ten elements, in films of 1.5 nm or more, against Derry, Kern and Worth's recommended values (as arXiv:1902.07811 quotes them). On average r²SCAN's were 0.28 eV (5.9%) off, PBEsol's 0.20 eV (4.2%) and RPBE's 0.41 eV (8.7%), mostly too low, where our mark was 5%. Their changes between faces were 38 to 43% off, against a mark of 35%, though about 89% had the right sign.", "doubts": ["Some of these results are doubtful; see the notes after them."], "results": {"r²SCAN": {"ballistic_conductance_along": {"[100]": {"in_quanta_of_2e2_over_h": 7.07, "per_area_of_the_cross_section_per_fOhm_m2": 1.01, "the_bulk's_per_fOhm_m2": 2.38, "over_the_bulk's": 0.424, "quanta_with_the_chemical_potential_shifted_by_eV": {"-0.2": 7.21, "-0.1": 6.08, "+0.1": 7.8, "+0.2": 6.6}, "percent_in_the_up_spin": 44, "conductivity_over_the_bulk's_if_all_states_had_one_lifetime": 0.273}}, "density_of_states_at_the_chemical_potential_per_eV_and_atom_of_the_conductor": 1.23, "the_bulk's_density_of_states": 1.23, "work_function_eV": 4.45, "excess_energy_eV_per_atom": 1.181, "excess_energy_per_nominal_surface_J_m2": 2.86, "moments_in_the_atoms'_spheres_muB": {"least": 0.77, "most": 1.14, "sum": 15.13}}, "PBEsol": {"lengths_scaled_by": 0.9935, "ballistic_conductance_along": {"[100]": {"in_quanta_of_2e2_over_h": 8.37, "per_area_of_the_cross_section_per_fOhm_m2": 1.21, "the_bulk's_per_fOhm_m2": 2.39, "over_the_bulk's": 0.505, "quanta_with_the_chemical_potential_shifted_by_eV": {"-0.2": 8.24, "-0.1": 8.3, "+0.1": 8.09, "+0.2": 8.51}, "percent_in_the_up_spin": 44, "conductivity_over_the_bulk's_if_all_states_had_one_lifetime": 0.145}}, "density_of_states_at_the_chemical_potential_per_eV_and_atom_of_the_conductor": 2.5, "the_bulk's_density_of_states": 1.24, "work_function_eV": 4.64, "excess_energy_eV_per_atom": 1.312, "excess_energy_per_nominal_surface_J_m2": 3.21, "moments_in_the_atoms'_spheres_muB": {"least": -0.07, "most": 0.19, "sum": 1.26}}, "RPBE": {"lengths_scaled_by": 1.0128, "ballistic_conductance_along": {"[100]": {"in_quanta_of_2e2_over_h": 8.56, "per_area_of_the_cross_section_per_fOhm_m2": 1.19, "the_bulk's_per_fOhm_m2": 2.33, "over_the_bulk's": 0.512, "quanta_with_the_chemical_potential_shifted_by_eV": {"-0.2": 7.31, "-0.1": 8.21, "+0.1": 6.16, "+0.2": 6.69}, "percent_in_the_up_spin": 55, "conductivity_over_the_bulk's_if_all_states_had_one_lifetime": 0.232}}, "density_of_states_at_the_chemical_potential_per_eV_and_atom_of_the_conductor": 2.02, "the_bulk's_density_of_states": 1.38, "work_function_eV": 4.36, "excess_energy_eV_per_atom": 1.014, "excess_energy_per_nominal_surface_J_m2": 2.39, "moments_in_the_atoms'_spheres_muB": {"least": 0.39, "most": 0.9, "sum": 10.3}}, "PBEsol+SOC": {"no_result": "It's magnetic in PBEsol, and we added spin–orbit coupling only where there are no moments."}}, "agreement_on_the_conductance_per_area": {"[100]": {"range_across_methods_as_percent_of_their_mean": 18, "it_is": "below the bulk's in every method"}}, "inside_the_wire": {"about": "In r²SCAN. The shares of the conductance along [100] weigh each state by its projections on the atoms' spheres, which favour d orbitals.", "a_bond_joins_atoms_of_the_ideal_cut_within_A": 3.23, "percent_of_the_bulk's_bonds_lost": 32, "mean_change_in_a_bond's_length_percent": -1.6, "widest_distance_across_between_nuclei_A": 7.8, "percent_of_atoms_that_lost_a_bond": 80, "percent_of_the_conductance_on_those": 81}, "structure_in_r²SCAN": {"repeat_A": [[3.8045, 0.0, 0.0]], "currents'_directions": {"[100]": [1.0, 0.0, 0.0]}, "atoms_A": [["Rh", 0.0, 3.697, 8.271], ["Rh", 1.902, 5.036, 6.936], ["Rh", 1.902, 5.036, 9.605], ["Rh", 0.0, 6.442, 8.27], ["Rh", 1.902, 2.377, 9.59], ["Rh", 1.902, 2.377, 6.951], ["Rh", 0.0, 3.699, 10.905], ["Rh", 0.0, 3.699, 5.636], ["Rh", 0.0, 6.328, 5.637], ["Rh", 0.0, 1.151, 8.271], ["Rh", 0.0, 6.328, 10.904], ["Rh", 1.902, 7.643, 6.922], ["Rh", 1.902, 7.643, 9.619], ["Rh", 1.902, 5.083, 4.37], ["Rh", 1.902, 5.084, 12.171]], "their_moments_muB": [0.83, 0.83, 0.83, 0.83, 1.05, 1.05, 1.09, 1.09, 1.11, 1.12, 1.1, 1.16, 1.16, 1.14, 1.14]}, "notes_on_the_results": {"doubts": ["It has moments in r²SCAN, unlike the bulk in these runs. r²SCAN tends to overestimate a metal's moments, so they may be too large or spurious.", "The methods differ by over half on the largest moment, which is part of their spread.", "In r²SCAN a start from larger moments didn't settle or gave no result."]}, "run_times": ["r²SCAN relaxation of a bulk crystal, in VASP, 2 runs (1 atoms): 15 to 30 s each on 16 vCPUs (AMD EPYC).", "r²SCAN bands of a bulk crystal, in VASP (1 atoms): 231 s on 16 vCPUs (Intel Xeon).", "PBEsol relaxation of a bulk crystal, in VASP, 2 runs (1 atoms): 5 to 12 s each on 16 vCPUs (AMD EPYC).", "PBEsol bands of a bulk crystal, in VASP (1 atoms): 99 s on 16 vCPUs (AMD EPYC).", "RPBE relaxation of a bulk crystal, in VASP, 2 runs (1 atoms): 14 to 16 s each on 16 vCPUs (AMD EPYC).", "RPBE bands of a bulk crystal, in VASP (1 atoms): 103 s on 16 vCPUs (AMD EPYC).", "PBEsol bands with spin–orbit coupling of a bulk crystal, in VASP (1 atoms): 323 s on 16 vCPUs (AMD EPYC).", "PBEsol relaxation of a wire, in VASP, 2 runs (15 atoms): 130 to 221 s each on 32 vCPUs (AMD EPYC, Intel Xeon).", "r²SCAN relaxation of a wire, in VASP, 2 runs (15 atoms): 412 to 454 s each on 32 vCPUs (AMD EPYC).", "r²SCAN single point of a wire, in VASP, 5 runs (15 atoms): 424 to 2,789 s each on 32 vCPUs (AMD EPYC, Intel Xeon).", "r²SCAN relaxation of a wire, in VASP, which ended unfinished (15 atoms): 2,414 s on 32 vCPUs (AMD EPYC).", "r²SCAN bands of a wire, in VASP (15 atoms): 2,786 s on 32 vCPUs (AMD EPYC).", "r²SCAN single point of a bulk crystal, in VASP (1 atoms): 63 s on 16 vCPUs (AMD EPYC).", "PBEsol bands of a wire, in VASP (15 atoms): 981 s on 32 vCPUs (Intel Xeon).", "PBEsol single point of a wire, in VASP (15 atoms): 589 s on 32 vCPUs (Intel Xeon).", "PBEsol single point of a bulk crystal, in VASP (1 atoms): 27 s on 16 vCPUs (AMD EPYC).", "RPBE bands of a wire, in VASP (15 atoms): 1,439 s on 32 vCPUs (AMD EPYC).", "RPBE single point of a wire, in VASP (15 atoms): 352 s on 32 vCPUs (Intel Xeon).", "RPBE single point of a bulk crystal, in VASP (1 atoms): 13 s on 16 vCPUs (Intel Xeon)."]}